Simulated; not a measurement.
{"conductor": "TiSi2 (C54)", "space_group": "Fddd (70)", "shape": "a free-standing (001) film", "atoms_in_the_bare_cut's_repeat": "Ti3Si6", "nominal_thickness_nm_at_r²SCAN's_lattice": 0.64, "series": ["The (001) films of TiSi2 (C54)", "Conductors' bare films of about 0.7 nm in thickness"], "about": "The ballistic conductance counts the channels that are open along the current, with the atoms at rest. It's the most that this perfect periodic structure could pass, with ideal contacts, and isn't a resistivity: a real line conducts far less once it's longer than a mean free path, and roughness can scatter its surface's states most.", "method": "Plane-wave PAW DFT in VASP, in r²SCAN, PBEsol and RPBE, at 450 eV, with the datasets Si and Ti_pv, about 15 Å of vacuum and no dipole correction. The structure is r²SCAN's, and in PBEsol and RPBE it's scaled evenly to that method's own bulk volume, without being relaxed again. The self-consistent run, which gives the work function, has a Gaussian smearing of 0.06 eV, and k-points that span 60 Å or more. In its fixed potential we took the bands and their slopes at 2016 k-points in r²SCAN, on a mesh that is 3 times as fine near the Fermi level. Our own script then continued each level linearly across its cell of that mesh, found the chemical potential at 300 K, and averaged the number of open channels over the electrons' energies. The bulk's values are calculated likewise, along the same direction. The nominal thickness is that of a layer that holds the conductor's atoms at the bulk's mean volume for an atom. The excess energy is at 0 K, over as much of the bulk crystal as its atoms make. 1 fΩ m² is 10⁻¹⁵ Ω m², and one quantum is 77.5 µS.", "structure_found_by": "It's a flat cut through the crystal. It keeps r²SCAN's bulk lattice along its plane, in the shortest repeat. PBEsol relaxed all its atoms, both as cut and from a shaken start with no symmetry. The shaken one ended 0.009 eV lower, and r²SCAN then relaxed that. Longer repeats and other packings weren't searched, so it needn't be the lowest form, and a real film might reconstruct or break up. r²SCAN's relaxation has 0.1 eV of smearing, and k-points that span 40 Å or more. With those it also tried a start with parallel moments and one with mixed signs. No moment of 0.1 μB stayed that lowers the cell by 3 meV, so the final runs start with no spin.", "tests": "Our sums gave free electrons' exact conductance within 1% in one, two and three dimensions, but they can miscount at a node or a small gap, usually upwards, unless the mesh there is very fine. Several metals' bulk conductances are within about 1% of those that a second code, our DFT code, gave by another method, and CoSi's and CuAl2's within 3%. A finer mesh moved most tested bulks' by at most about 1%. In seven films, of Cu, Ru, Mo, NiAl, MoP, CoSi and NbAs, a cutoff of 600 eV, 5 Å more vacuum, denser k-points or a finer mesh for the bands moved r²SCAN's conductance by at most 1.1%, its excess energy by 0.4% and its work function by 0.03 eV (0.7%). ", "lab_check": "The conductance hasn't been checked against measurements. The work functions missed our check, on 24 clean faces of ten elements, in films of 1.5 nm or more, against Derry, Kern and Worth's recommended values (as arXiv:1902.07811 quotes them). On average r²SCAN's were 0.28 eV (5.9%) off, PBEsol's 0.20 eV (4.2%) and RPBE's 0.41 eV (8.7%), mostly too low, where our mark was 5%. Their changes between faces were 38 to 43% off, against a mark of 35%, though about 89% had the right sign.", "results": {"r²SCAN": {"ballistic_conductance_along": {"[1-10]": {"in_quanta_of_2e2_over_h_per_nm_of_width": 4.12, "per_area_of_the_cross_section_per_fOhm_m2": 0.5, "the_bulk's_per_fOhm_m2": 0.622, "over_the_bulk's": 0.803, "quanta_with_the_chemical_potential_shifted_by_eV": {"-0.2": 4.38, "-0.1": 4.34, "+0.1": 4.7, "+0.2": 5.09}, "conductivity_over_the_bulk's_if_all_states_had_one_lifetime": 0.35}, "[100]": {"in_quanta_of_2e2_over_h_per_nm_of_width": 5.12, "per_area_of_the_cross_section_per_fOhm_m2": 0.621, "the_bulk's_per_fOhm_m2": 0.669, "over_the_bulk's": 0.928, "quanta_with_the_chemical_potential_shifted_by_eV": {"-0.2": 4.85, "-0.1": 5.11, "+0.1": 5.57, "+0.2": 5.59}, "conductivity_over_the_bulk's_if_all_states_had_one_lifetime": 0.509}}, "density_of_states_at_the_chemical_potential_per_eV_and_atom_of_the_conductor": 0.649, "the_bulk's_density_of_states": 0.356, "work_function_eV": 3.78, "excess_energy_eV_per_atom": 0.554, "excess_energy_per_nominal_surface_J_m2": 2.03}, "PBEsol": {"lengths_scaled_by": 0.9958, "ballistic_conductance_along": {"[1-10]": {"in_quanta_of_2e2_over_h_per_nm_of_width": 4.21, "per_area_of_the_cross_section_per_fOhm_m2": 0.512, "the_bulk's_per_fOhm_m2": 0.624, "over_the_bulk's": 0.821, "quanta_with_the_chemical_potential_shifted_by_eV": {"-0.2": 4.48, "-0.1": 4.53, "+0.1": 4.77, "+0.2": 5.22}, "conductivity_over_the_bulk's_if_all_states_had_one_lifetime": 0.352}, "[100]": {"in_quanta_of_2e2_over_h_per_nm_of_width": 5.24, "per_area_of_the_cross_section_per_fOhm_m2": 0.638, "the_bulk's_per_fOhm_m2": 0.672, "over_the_bulk's": 0.948, "quanta_with_the_chemical_potential_shifted_by_eV": {"-0.2": 4.89, "-0.1": 5.18, "+0.1": 5.58, "+0.2": 5.51}, "conductivity_over_the_bulk's_if_all_states_had_one_lifetime": 0.506}}, "density_of_states_at_the_chemical_potential_per_eV_and_atom_of_the_conductor": 0.729, "the_bulk's_density_of_states": 0.38, "work_function_eV": 3.85, "excess_energy_eV_per_atom": 0.585, "excess_energy_per_nominal_surface_J_m2": 2.16}, "RPBE": {"lengths_scaled_by": 1.0101, "ballistic_conductance_along": {"[1-10]": {"in_quanta_of_2e2_over_h_per_nm_of_width": 4.44, "per_area_of_the_cross_section_per_fOhm_m2": 0.533, "the_bulk's_per_fOhm_m2": 0.613, "over_the_bulk's": 0.869, "quanta_with_the_chemical_potential_shifted_by_eV": {"-0.2": 4.41, "-0.1": 4.29, "+0.1": 5.09, "+0.2": 5.09}, "conductivity_over_the_bulk's_if_all_states_had_one_lifetime": 0.39}, "[100]": {"in_quanta_of_2e2_over_h_per_nm_of_width": 5.3, "per_area_of_the_cross_section_per_fOhm_m2": 0.635, "the_bulk's_per_fOhm_m2": 0.661, "over_the_bulk's": 0.961, "quanta_with_the_chemical_potential_shifted_by_eV": {"-0.2": 4.82, "-0.1": 5.11, "+0.1": 5.74, "+0.2": 5.58}, "conductivity_over_the_bulk's_if_all_states_had_one_lifetime": 0.515}}, "density_of_states_at_the_chemical_potential_per_eV_and_atom_of_the_conductor": 0.775, "the_bulk's_density_of_states": 0.397, "work_function_eV": 3.69, "excess_energy_eV_per_atom": 0.491, "excess_energy_per_nominal_surface_J_m2": 1.76}}, "agreement_on_the_conductance_per_area": {"[1-10]": {"range_across_methods_as_percent_of_their_mean": 6, "it_is": "below the bulk's in every method"}, "[100]": {"range_across_methods_as_percent_of_their_mean": 3, "it_is": "below the bulk's in every method"}}, "inside_the_film": {"about": "In r²SCAN. The shares of the conductance along [1-10] weigh each state by its projections on the atoms' spheres, which favour d orbitals.", "layers": 3, "spacings_of_the_top_layers_in_the_bulk_and_here_A": [[2.131, 2.125], [2.131, 2.166]], "percent_of_the_conductance_by_layer_from_the_top": [["TiSi2", 33.9], ["TiSi2", 23.5], ["TiSi2", 42.6]]}, "structure_in_r²SCAN": {"repeat_A": [[4.7607, 0.0, 0.0], [-2.3597, 4.1347, 0.0]], "currents'_directions": {"[1-10]": [1.0, 0.0, 0.0], "[100]": [0.502, 0.865, 0.0]}, "atoms_A": [["Si", 2.333, -2.795, 7.481], ["Si", 7.176, -5.462, 7.481], ["Ti", 4.754, -4.128, 7.447], ["Si", 4.789, -5.532, 9.589], ["Si", 4.722, -2.724, 9.589], ["Ti", 2.375, -4.128, 9.729], ["Si", 5.778, -4.899, 11.78], ["Si", 3.733, -3.357, 11.78], ["Ti", 3.555, -6.195, 11.723]]}, "run_times": ["r²SCAN relaxation of a bulk crystal, in VASP, 2 runs (6 atoms): 101 to 345 s each on 16 vCPUs (AMD EPYC).", "r²SCAN bands of a bulk crystal, in VASP (6 atoms): 865 s on 32 vCPUs (AMD EPYC).", "PBEsol relaxation of a bulk crystal, in VASP, 2 runs (6 atoms): 52 to 232 s each on 16 vCPUs (AMD EPYC).", "PBEsol bands of a bulk crystal, in VASP (6 atoms): 338 s on 32 vCPUs (Intel Xeon).", "RPBE relaxation of a bulk crystal, in VASP, 2 runs (6 atoms): 48 to 154 s each on 16 vCPUs (AMD EPYC).", "RPBE bands of a bulk crystal, in VASP (6 atoms): 447 s on 32 vCPUs (AMD EPYC).", "PBEsol relaxation of a film, in VASP, 2 runs (9 atoms): 105 to 451 s each on 16 vCPUs (AMD EPYC).", "r²SCAN relaxation of a film, in VASP (9 atoms): 1,141 s on 16 vCPUs (AMD EPYC).", "r²SCAN single point of a film, in VASP, 2 runs (9 atoms): 683 to 1,043 s each on 16 vCPUs (AMD EPYC).", "r²SCAN bands of a film, in VASP (9 atoms): 10,693 s on 16 vCPUs (Intel Xeon).", "r²SCAN single point of a bulk crystal, in VASP (6 atoms): 268 s on 16 vCPUs (Intel Xeon).", "PBEsol bands of a film, in VASP (9 atoms): 3,742 s on 16 vCPUs (Intel Xeon).", "PBEsol single point of a bulk crystal, in VASP (6 atoms): 182 s on 16 vCPUs (AMD EPYC).", "RPBE bands of a film, in VASP (9 atoms): 3,942 s on 16 vCPUs (AMD EPYC).", "RPBE single point of a bulk crystal, in VASP (6 atoms): 209 s on 16 vCPUs (AMD EPYC)."]}